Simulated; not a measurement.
{"formula": "TaSi2", "space_group": "P6_222", "property": "dilute substitutional solute", "of": {"solute": "Ga"}, "method": {"name": "r²SCAN supercell, relaxed in a fixed cell and corrected for its strain", "program": "dft", "known_error": "In pure non-magnetic metals, plain r²SCAN missed 22 measured heats of solution by 0.13 eV on average and up to 0.5, 32 changes of volume by 0.6 Å³ and up to 3.8, with transition metals' the worst, and 18 bindings with a vacancy by 0.07 eV and up to 0.2, and all three heats at saturation were 0.3 to 0.7 eV too high; no compound was checked."}, "notes": ["One atom of Ga took the place of one of Si or Ta in a supercell of 72 atoms that repeats every 9.6 Å, and the atoms were relaxed in the fixed cell. Each of two unlike sites was calculated.", "No site between the atoms was calculated. Each relaxation kept its starting symmetry, so a lower form with less would have been missed. Zero-point motion and the entropy of vibrations are left out.", "The values leave out spin–orbit coupling."], "values": {"replaces": "Si", "heat_of_solution_from_its_element_eV": 0.08, "chemical_potential_of_the_replaced_atom_for_that_heat_from_its_element_eV": -0.22, "heat_of_solution_at_saturation_eV": 0.08, "change_of_volume_Å3_per_solute_atom": 2.7, "strongest_binding_with_a_neighbouring_vacancy_that_is_not_rare_at_that_chemical_potential_eV": -0.09, "that_vacancy_is_of": "Si"}, "structure": {"cell": {"a": 4.78, "c": 6.555}, "sites": [["Ta", "3c", 0.5, 0, 0], ["Si", "6i", 0.1583, 0.3166, 0]], "relaxed_in": "r²SCAN", "starting_structure": "a calculated one from the Materials Project"}, "ground_state": {"method": "r²SCAN", "program": "dft", "energy_above_hull_meV_per_atom": 0, "magnetic_order": "none"}, "notes_on_the_results": {"notes": ["Its heat of solution on Si is 0.08 eV, counted from α-Ga (space group Cmce). That is for the growth of the host that favours the solute most, with a chemical potential, counted from the element at 0 K, of −0.22 eV for Si, in equilibrium with solid Ta₅Si₃ from the Materials Project. It would be 3.21 eV on Ta, in the growth that favours each. So those differences aren't site preferences. In a growth in which the host is poorest in Si, the Ga prefers the site of Si to that of Ta by 3.58 eV. In a growth in which the host is poorest in Ta, the Ga prefers the site of Si to that of Ta by 2.91 eV. None of the compounds of Ga that were calculated would form first in that growth, so the heat at saturation is the same. The higher that is, the less dissolves.", "Relaxing moves the nearest atoms: 5 Si by under 0.01 Å on average; 5 Ta by 0.04 Å outwards on average. By the cell's stress and the host's bulk modulus, each atom of Ga would swell the crystal by 2.7 Å³, or 19% of a mean atom's volume. No moment was put on the solute.", "Its binding energy with a vacancy of Si at 2.62 Å is −0.09 eV, so they repel. There the Ga, which is on Si, moves 0.06 Å towards the empty site. With other neighbours it is 0.08 eV for Ta at 2.60 Å, 0.07 eV for Ta at 2.83 Å, 0.07 eV for Ta at 2.73 Å and −0.10 eV for Si at 2.55 Å, and no more for the rest. Each is counted from the solute and the vacancy in cells of their own, with every cell corrected for its strain. A lone vacancy takes 1.79 eV on Si and 2.57 eV on Ta, in the growth for which the heat of solution is given. A kind that takes over 0.3 eV more than the cheapest is rare, and its binding doesn't count."]}, "run_times": {"this_property": ["Choice of a supercell: 3 s on 16 vCPUs (AMD EPYC).", "r²SCAN single point, 3 runs (9 atoms, 1,440 k-points): 17 to 19 s each on 4 vCPUs (AMD EPYC), summing to 53 s.", "r²SCAN single point, 20 runs: from 58 s (72 atoms, 18 k-points, spin-polarised) to 5.6 min (71 atoms, 180 k-points) on 16 vCPUs (AMD EPYC), summing to 54 min.", "r²SCAN relaxation in a fixed cell, 20 runs (18 k-points): from 35 s (72 atoms, 4 steps) to 83 s (71 atoms, 6 steps) on 16 vCPUs (AMD EPYC), summing to 18 min.", "Together these used 19 vCPU-hours.", "Its runs, timed or not, include those on the perfect crystal, but not any shared ones behind its elements' energies and its competing phases."]}}